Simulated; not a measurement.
{"material": "amorphous SiO₂/largely crystalline HfO₂ with an oxide layer of 75% Hg and 25% Ta", "family": "dipole layers between amorphous silica and largely crystalline hafnia", "design": {"dopant": "Hg", "codopant": "Ta", "share": 25}, "added_cations_1e14_per_cm2": {"Hg": 5.44, "Ta": 1.81}, "method": "Learned potentials made this structure. NEP89 quenched the two films, and PET-MAD relaxed them, and then, with every mass set to 25 u, melted the middle of the stack at 5000 K, held it at 3200 K for 4.5 ps, cooled it to 1400 K in 9 ps and then to 100 K, and relaxed it. r²SCAN at 500 eV (PAW, Γ point, dipole correction) then relaxed it for up to 12 steps, towards 0.12 eV/Å. Atoms tagged 0 stayed where the potentials put them, and those tagged 2 moved as one body. The undoped stacks' and crystalline oxides' values were calculated beforehand in the DFT code, with the same PAW files. A threshold shift is the vacuum step of a blank, which is the same stack with a layer of HfO₂, less this stack's.", "check_against_measurements": "This method missed its check: for six elements, differences between mean shifts were 0.32 V off, where 0.25 was allowed and predicting no change gives 0.44. That supports a large change's direction, and not its size. The other quantities are unchecked. No measured shift was compared for Hg.", "limits": "There is no silicon channel, gate metal or fixed charge, and the layer was put at the interface by hand. The potentials have no explicit long-range electrostatics. PET-MAD's energies favour large dipoles more than r²SCAN's do, so it probably exaggerates differences between layers. The slab's free faces can set its gap. The melt's height is fixed by an assumed volume for each oxide, which the added thickness mostly repeats.", "note": "This is one small glass. Its step scatters from glass to glass by 0.6 to 1.2 V, depending on the layer, so only the mean of many is a prediction. A state's shares are as the DFT code divides it among the atoms, and another division would give other shares.", "zero_of_the_shifts": "The blank only adds HfO₂ to HfO₂, which should shift nothing, yet its vacuum step lies 0.26 ± 0.05 V from that of the stack with no layer, for an unknown cause. So the zero of these shifts is unsure by about that much, and those from the blank were mostly more negative than the measured ones.", "r2SCAN": {"vacuum_step_hafnia_less_silica_eV": -0.751, "slab_gap_eV": 1.803, "highest_filled_state_shares": {"O": 0.96, "Si": 0.0, "Hf": 0.04, "Hg": 0.0, "Ta": 0.0}, "lowest_empty_state_shares": {"O": 0.5, "Si": 0.01, "Hf": 0.02, "Hg": 0.45, "Ta": 0.01}, "threshold_shift_V": -0.34, "largest_force_left_eV_per_angstrom": 0.401, "dopants": {"Hg": {"effective_coordination_number": 2.33, "oxygen_bond_angstrom": 2.092, "share_of_its_oxygens_on_Si": 0.33, "share_of_its_oxygens_on_Hf": 0.67}, "Ta": {"effective_coordination_number": 4.49, "oxygen_bond_angstrom": 1.905, "share_of_its_oxygens_on_Si": 0.2, "share_of_its_oxygens_on_Hf": 0.8}}, "Si_O_Si_bridges": 45, "oxygens_on_one_Si": 6, "O_O_bonds": 0}, "structure_from_the_learned_potentials": {"cell_angstrom": [10.5, 10.5, 29.0], "elements": "O O O Si O O Si Si O O O O O O Si O O Si Si O O O Si O O Si Si Si Si O O O Si Si O O O O O O O O O Si O Si O O O O O O Si Si Si O Si O Si O Si O O Si O Si Si O O O O O O O Hf Hf O O O Hf O O O Hf O Hf Hf O O O O Hf O Hf O O Hf O Hf O Hf O O Hf O Hf O O O O O O Hf O O O O Hf Hf Hf O O O O O Hf O Hf O O O Hf Hf Hf O O Hf O Hf O O O O O O O O O O Hg Hg O Hg O O Hg Hg O O Ta Hg Ta O", "tags": "0101010001001100011110011111000000101000011100110011001110000000111100112121111221111222211111112111122221221222211122112221111212112112212211211111111111111111111", "positions_angstrom": [[1.491, 1.993, 8.644], [2.388, 4.288, 10.007], [9.067, 2.102, 5.139], [4.584, 9.079, 11.696], [9.126, 8.83, 7.296], [1.494, 6.11, 11.609], [10.117, 4.784, 8.02], [3.852, 3.66, 6.308], [1.049, 8.034, 7.363], [4.295, 8.28, 10.303], [8.272, 7.332, 5.296], [5.706, 0.946, 7.866], [7.267, 2.11, 9.658], [0.298, 10.156, 8.786], [5.2, 6.271, 6.922], [8.322, 10.027, 5.101], [3.523, 3.583, 7.868], [0.559, 1.036, 9.563], [1.525, 5.636, 10.071], [8.765, 6.012, 11.402], [8.02, 8.492, 11.412], [2.605, 4.09, 5.395], [10.39, 8.672, 8.299], [1.28, 0.717, 10.968], [5.936, 9.972, 11.645], [8.441, 2.112, 10.81], [7.417, 9.936, 11.083], [8.579, 4.844, 12.564], [1.323, 4.971, 5.77], [8.034, 4.657, 5.492], [4.728, 7.453, 5.916], [4.507, 6.543, 8.37], [7.152, 0.854, 8.617], [3.943, 8.838, 6.212], [2.205, 6.938, 9.347], [4.949, 4.838, 6.218], [0.019, 5.107, 9.56], [9.481, 3.463, 7.316], [6.614, 1.457, 5.42], [8.233, 0.871, 7.398], [0.058, 4.29, 5.03], [7.379, 10.008, 9.455], [2.603, 1.804, 12.99], [3.591, 7.717, 8.971], [1.112, 4.947, 7.398], [1.286, 8.006, 5.75], [9.773, 1.926, 9.918], [3.466, 2.021, 10.322], [4.82, 10.1, 5.785], [6.773, 6.34, 7.183], [8.501, 3.409, 11.734], [9.924, 7.836, 9.64], [9.26, 3.594, 5.699], [5.319, 1.043, 6.275], [2.743, 2.957, 9.162], [2.079, 8.399, 13.32], [2.762, 1.12, 11.512], [9.29, 6.03, 7.381], [9.034, 8.709, 5.672], [0.013, 8.662, 5.022], [8.076, 6.075, 6.299], [2.578, 8.879, 5.362], [1.52, 6.485, 5.273], [8.101, 0.973, 5.775], [4.666, 8.117, 12.984], [1.147, 7.171, 12.777], [9.273, 7.521, 11.121], [10.308, 7.92, 12.291], [3.565, 8.89, 7.791], [4.25, 2.17, 5.879], [3.479, 10.223, 11.789], [8.231, 0.724, 11.664], [6.873, 5.371, 23.271], [2.161, 3.838, 19.941], [4.161, 5.608, 23.371], [4.449, 9.441, 19.639], [2.456, 6.531, 20.384], [9.183, 3.677, 16.142], [8.914, 0.361, 18.531], [4.278, 1.705, 23.411], [8.185, 0.256, 23.413], [1.181, 1.704, 17.485], [7.714, 3.886, 20.312], [9.517, 9.257, 19.593], [7.865, 5.602, 18.198], [6.942, 7.298, 22.585], [1.379, 3.564, 21.802], [5.239, 7.321, 23.804], [10.459, 3.488, 23.39], [3.582, 3.242, 17.798], [1.237, 6.347, 14.164], [10.456, 5.445, 15.538], [3.858, 6.686, 15.476], [1.886, 10.423, 18.098], [8.272, 1.287, 21.043], [7.138, 5.039, 13.3], [9.535, 9.078, 23.206], [3.289, 9.394, 21.294], [3.844, 5.064, 19.635], [2.636, 5.582, 18.068], [8.282, 2.13, 19.202], [8.001, 8.056, 23.978], [8.288, 6.181, 21.44], [9.151, 5.108, 22.965], [5.668, 1.955, 21.978], [1.315, 3.637, 18.042], [2.692, 2.114, 22.329], [4.871, 5.395, 21.556], [0.104, 5.461, 17.996], [2.307, 5.02, 22.808], [2.956, 10.497, 23.57], [8.46, 9.012, 21.496], [6.363, 3.876, 21.823], [9.894, 3.345, 19.015], [4.453, 0.097, 17.701], [5.558, 7.882, 19.137], [10.234, 6.768, 23.451], [4.15, 8.935, 23.04], [3.759, 4.858, 16.435], [4.817, 1.928, 18.801], [4.608, 3.655, 23.885], [5.469, 0.016, 23.531], [7.996, 3.295, 22.869], [5.001, 3.457, 20.104], [10.339, 7.274, 19.926], [9.213, 5.292, 19.606], [1.701, 4.284, 16.062], [9.362, 1.8, 22.748], [9.281, 7.05, 15.615], [0.183, 0.35, 23.358], [5.857, 0.379, 19.987], [9.102, 8.799, 16.455], [6.805, 0.115, 21.905], [1.392, 7.147, 18.575], [7.861, 10.142, 15.639], [2.854, 7.348, 23.266], [1.664, 0.218, 21.837], [3.117, 0.788, 19.533], [1.271, 6.826, 22.059], [5.776, 8.769, 21.638], [0.355, 1.858, 21.339], [0.01, 5.07, 21.363], [0.813, 8.794, 22.174], [2.816, 8.615, 18.607], [0.227, 8.955, 17.828], [10.406, 10.307, 15.355], [1.295, 7.116, 16.445], [9.716, 4.817, 13.691], [6.531, 7.535, 16.17], [5.971, 6.641, 13.246], [1.413, 0.607, 14.194], [8.182, 8.281, 18.22], [9.559, 1.653, 15.85], [5.126, 5.538, 17.936], [6.664, 2.252, 18.028], [7.153, 3.911, 15.798], [6.026, 10.302, 16.43], [5.174, 3.957, 15.367], [2.548, 9.535, 16.003], [6.576, 6.942, 17.862], [4.746, 1.608, 14.56], [2.454, 7.87, 15.197], [0.796, 10.162, 19.938]]}, "structure_after_r2SCAN": {"cell_angstrom": [10.5, 10.5, 29.0], "elements": "O O O Si O O Si Si O O O O O O Si O O Si Si O O O Si O O Si Si Si Si O O O Si Si O O O O O O O O O Si O Si O O O O O O Si Si Si O Si O Si O Si O O Si O Si Si O O O O O O O Hf Hf O O O Hf O O O Hf O Hf Hf O O O O Hf O Hf O O Hf O Hf O Hf O O Hf O Hf O O O O O O Hf O O O O Hf Hf Hf O O O O O Hf O Hf O O O Hf Hf Hf O O Hf O Hf O O O O O O O O O O Hg Hg O Hg O O Hg Hg O O Ta Hg Ta O", "tags": "0101010001001100011110011111000000101000011100110011001110000000111100112121111221111222211111112111122221221222211122112221111212112112212211211111111111111111111", "positions_angstrom": [[1.491, 1.993, 8.644], [2.39, 4.278, 9.986], [9.067, 2.102, 5.139], [4.513, 9.069, 11.68], [9.126, 8.83, 7.296], [1.462, 6.121, 11.485], [10.117, 4.784, 8.02], [3.852, 3.66, 6.308], [1.049, 8.034, 7.363], [4.278, 8.215, 10.319], [8.272, 7.332, 5.296], [5.706, 0.946, 7.866], [7.231, 2.1, 9.658], [0.337, 10.125, 8.874], [5.2, 6.271, 6.922], [8.322, 10.027, 5.101], [3.523, 3.583, 7.868], [0.554, 1.055, 9.584], [1.521, 5.619, 9.98], [8.604, 5.932, 11.203], [7.888, 8.414, 11.336], [2.605, 4.09, 5.395], [10.39, 8.672, 8.299], [1.255, 0.896, 11.036], [5.875, 9.946, 11.66], [8.398, 2.067, 10.803], [7.351, 9.891, 11.067], [8.499, 4.841, 12.44], [1.323, 4.971, 5.77], [8.034, 4.657, 5.492], [4.728, 7.453, 5.916], [4.507, 6.543, 8.37], [7.152, 0.854, 8.617], [3.943, 8.838, 6.212], [2.192, 6.926, 9.268], [4.949, 4.838, 6.218], [0.008, 5.074, 9.552], [9.481, 3.463, 7.316], [6.614, 1.457, 5.42], [8.233, 0.871, 7.398], [0.058, 4.29, 5.03], [7.327, 9.997, 9.443], [2.734, 1.736, 13.038], [3.584, 7.707, 8.957], [1.112, 4.947, 7.398], [1.286, 8.006, 5.75], [9.722, 1.889, 9.893], [3.498, 2.042, 10.311], [4.82, 10.1, 5.785], [6.773, 6.34, 7.183], [8.415, 3.347, 11.74], [9.875, 7.807, 9.6], [9.26, 3.594, 5.699], [5.319, 1.043, 6.275], [2.751, 2.952, 9.15], [1.93, 8.419, 13.07], [2.796, 1.159, 11.495], [9.29, 6.03, 7.381], [9.034, 8.709, 5.672], [0.013, 8.662, 5.022], [8.076, 6.075, 6.299], [2.578, 8.879, 5.362], [1.52, 6.485, 5.273], [8.101, 0.973, 5.775], [4.528, 8.177, 13.026], [1.025, 7.144, 12.619], [9.13, 7.443, 11.014], [10.116, 7.786, 12.24], [3.565, 8.89, 7.791], [4.25, 2.17, 5.879], [3.393, 10.195, 11.634], [8.19, 0.667, 11.641], [6.822, 5.189, 22.893], [2.198, 3.681, 19.587], [4.11, 5.426, 22.993], [4.356, 9.219, 19.341], [2.449, 6.422, 19.996], [9.057, 3.62, 15.792], [8.973, 0.195, 18.055], [4.226, 1.523, 23.032], [8.134, 0.074, 23.035], [1.268, 1.582, 17.044], [7.747, 3.688, 19.942], [9.472, 9.076, 19.248], [7.842, 5.512, 17.858], [6.891, 7.116, 22.207], [1.328, 3.382, 21.424], [5.188, 7.139, 23.426], [10.407, 3.306, 23.012], [3.594, 3.067, 17.398], [1.302, 6.291, 13.953], [10.473, 5.391, 15.301], [3.94, 6.524, 15.08], [1.745, 10.243, 17.707], [8.24, 1.054, 20.632], [7.103, 5.077, 13.24], [9.484, 8.896, 22.828], [3.212, 9.212, 20.919], [3.859, 4.934, 19.274], [2.628, 5.394, 17.719], [8.353, 1.95, 18.828], [7.95, 7.874, 23.6], [8.237, 5.999, 21.062], [9.1, 4.926, 22.587], [5.617, 1.772, 21.6], [1.346, 3.499, 17.705], [2.64, 1.932, 21.951], [4.82, 5.213, 21.178], [0.108, 5.333, 17.599], [2.256, 4.838, 22.43], [2.904, 10.315, 23.192], [8.409, 8.829, 21.118], [6.312, 3.694, 21.445], [9.933, 3.186, 18.606], [4.522, 0.324, 16.829], [5.458, 7.67, 18.75], [10.183, 6.586, 23.073], [4.099, 8.752, 22.662], [3.722, 4.775, 16.062], [4.883, 1.776, 18.464], [4.557, 3.473, 23.507], [5.418, -0.167, 23.153], [7.945, 3.113, 22.491], [5.037, 3.33, 19.685], [10.284, 7.126, 19.543], [9.183, 5.121, 19.246], [1.71, 4.147, 15.709], [9.311, 1.618, 22.369], [9.372, 7.025, 15.371], [0.132, 0.168, 22.98], [5.791, 0.155, 19.522], [9.088, 8.769, 16.128], [6.754, -0.067, 21.527], [1.391, 6.994, 18.223], [7.864, 9.887, 15.008], [2.803, 7.166, 22.888], [1.613, 0.036, 21.459], [3.216, 0.522, 18.958], [1.219, 6.643, 21.681], [5.724, 8.587, 21.259], [0.298, 1.685, 20.951], [-0.02, 4.902, 20.974], [0.761, 8.612, 21.796], [2.838, 8.515, 18.145], [0.213, 8.751, 17.494], [10.367, 10.294, 15.186], [1.473, 7.039, 16.141], [9.73, 4.869, 13.456], [6.471, 7.354, 15.763], [5.917, 6.701, 13.358], [1.309, 0.494, 13.944], [8.085, 8.21, 17.855], [9.55, 1.662, 15.528], [5.126, 5.374, 17.528], [6.726, 2.103, 17.676], [7.009, 3.69, 15.454], [6.169, 10.213, 15.898], [4.99, 3.595, 14.987], [2.544, 9.492, 15.63], [6.554, 6.816, 17.473], [3.908, 1.64, 15.202], [2.566, 7.792, 14.84], [0.768, 10.021, 19.561]]}, "run_times": ["melt and quench of 2 cells with the learned potential PET-MAD, 64 runs (163 atoms): 2,090 to 4,747 s each on 4 vCPUs (AMD EPYC, Intel Xeon).", "r²SCAN relaxation, 121 runs (163 atoms): 178 to 1,068 s each on 16 vCPUs (AMD EPYC, Intel Xeon).", "HSE06 single point, 3 runs (163 atoms): 569 to 988 s each on 16 vCPUs (AMD EPYC, Intel Xeon)."]}